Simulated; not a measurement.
{"property": "capture of carriers at a defect's level", "host": "bixbyite In₂O₃", "formula": "In2O3", "space_group": "Ia-3", "defect": "Zn on a site of In next to an interstitial F", "symbol": "Zn_In–F_i", "level": "(0/-1)", "lies_on": "site 1 of In's 2 kinds (6 O at a mean 2.18 Å in the crystal)", "series": ["Capture at the levels of Zn_In–F_i in bixbyite In₂O₃", "Capture at the (0/-1) level of Zn_In in bixbyite In₂O₃, alone and with a neighbouring defect", "Capture at the (0/-1) level of F_i in bixbyite In₂O₃, alone and with a neighbouring defect"], "method": "Every value is calculated by DFT, and not measured, in our plane-wave PAW DFT code. Each is under its method's name: the screened hybrid HSE06; DD-r²SCAN, which is r²SCAN with a share of 1/ε∞ = 0.232 of unscreened exact exchange; the middle-range hybrid HISS; or plain r²SCAN, whose gap is too narrow. The cell has 160 sites, on r²SCAN's lattice, with one mean-value k-point and smooth cutoffs centred on 510 eV (HSE06 and HISS) and 570 eV (DD-r²SCAN and r²SCAN). Each charge's start came from a search of many sites, shapes and spins in r²SCAN and HSE06, on an earlier build. HSE06 relaxed those starts. To find two states that a downhill path joins, one charge's structure is then given the other charge and relaxed. Each method relaxed both states at those spins, and followed each along the line through the minima, with closed shells kept unpolarised. Lower electronic states were searched for at both minima's structures, and not at the other points. The points take a looser SCF tolerance than the default, which moved a test's energy by under 0.2 meV. Where the carrier leaves its orbital on the defect, the difference of the two curves is extended as a straight line. Levels have Kumagai and Oba's correction (Phys. Rev. B 89, 195205), and count from that method's own band edges. The ions beyond the cell are added, as a second vibration that a point charge displaces, to the relaxation energies, Huang–Rhys factors, light, barriers and cross-sections. Cross-sections follow Alkauskas, Yan and Van de Walle (Phys. Rev. B 90, 075202), on each method's anharmonic curves. All take HSE06's electron–phonon coupling with the bands within 26 meV of the edge, uncorrected for the cell's charge, and a point charge's Sommerfeld factor at HSE06's harmonic mean mass. That analysis is by our own code. There is no spin–orbit coupling, dispersion term, vibrational entropy or narrowing of the gap by vibrations.", "lab_check": {"result": "This kind missed most of the marks that were set before it was compared with measurements. Only its levels passed. The figures are HSE06's, mostly for Si, Ge and GaN, and no gate oxide or silicon nitride was checked.", "levels": "Passed in HSE06 and DD-r²SCAN, and missed in the other two. 55 of 57 were found, and missed by 0.13 eV on average (10% of the gap), and by up to 0.67. DD-r²SCAN's missed by 0.13, HISS's by 0.18 and r²SCAN's by 0.28. Differences within a host missed by 0.14 eV, which is 90% of their mean size, though those over 0.2 eV had the right sign in 93% of pairs. The only three in oxides (Ga₂O₃ and ZnO) were all about 0.4 eV too shallow (34 to 71% of their depth). HSE06's gaps of GaN and AlN are 8% too narrow, and the other hybrids' 5 to 16% too wide. Oxides' gaps may be further off.", "relaxation_energies": "Missed. 20 were too large by 0.17 eV on average (53% of the measured mean), as an offset and not a factor, and the other hybrids' were larger still. In GaN about 0.07 eV of that comes from how the measured ones are defined. Changes within a host were good to 28%, and those over 0.1 eV had the right sign in 96% of pairs. Ten phonon energies were 37% too low, largely as they leave out the ions beyond the cell.", "light": "Missed. All 16 energies were too low, by 0.45 eV on average (17%; DD-r²SCAN's missed by 12% and HISS's by 11%) and by up to 1.3 in ZnO, though changes over 0.2 eV within a host all had the right sign. Ten widths in GaN were within 11% on average, but their order was unreliable.", "cross_sections": "Missed badly. 30 of 44 got a value. The 16 that release under three times their relaxation energy were off by a median factor of 10, and by up to 10⁵. The other 14 were off by a median factor of about 6,000, and by up to 10¹⁰ or more, nearly all too low, as were all 7 at attractive centres.", "barriers": "Missed. The cross-sections' own had a value for only 11, which missed by 0.02 eV on average, or as much as their size. Of the 16 classical barriers on the curves, 8 were under 0.1 eV, and the rest were 0.12 to 2.3 eV. So a high barrier or a small cross-section here doesn't show that the real capture is slow."}, "known_error": "A random sample, of 69 levels of 25 defects, was repeated in HSE06 in a cell about twice as large, at one k-point. In gaps over 2 eV the levels moved by 0.3% of the gap on average, the relaxation energies by 1.5% of their mean and the barriers by 5% of theirs. In narrower gaps those were 1.3%, 7% and 27%, the last mostly in a few cases. Cross-sections typically moved under twofold, but at worst by over 10⁵ (in Ge). By the later, fuller set of those repeats, about one in nine distances between the minima, and one in seven Huang–Rhys factors, moved by 10% or more. Searching 26 crossings in all coordinates changed their barriers by about 20% of their mean, and lowered 5 by over 0.1 eV. In a small cell, VASP's HSE06 repeated 172 sums of the two relaxation energies to 0.3% of their mean in the wider gaps, and to 0.5% in the narrower. In one more it ended in another electronic state, and was 55% higher. A barrier that rests on an extended curve is rough. Searching 61 defects again, with three times the random moves, found a lower state at 7 of their 183 stable charges (4%).", "definitions": "Q is the mass-weighted distance along the straight line from the higher charge's minimum (x = 0) to the lower's (x = 1). A charge's relaxation energy is its energy at the other's structure above its own minimum. Its phonon energy is from the cell's curvature along Q about that minimum, and its Huang–Rhys factor counts the phonons in its relaxation. A barrier on the curves is the least classical energy at which the two states meet, with the carrier at its band's edge. Tunnelling or a crossing off the line can make a real activation energy far lower, and a repulsive centre's field adds to it. Marcus's is (released − λ)²/4λ, for the mean relaxation energy λ, where the two are within twofold. A capture is inverted if it releases more than the final charge's relaxation energy. Light's energies are vertical ones, between the level and that band's edge. They're given where they lie in the gap and both charges keep the carrier on the defect, and don't show that it glows. A width is at half height, for a Gaussian. It takes one vibration along the line for all those in the cell, and so is narrower than they would give wherever soft and stiff ones both take part. A cross-section is for direct capture by many phonons alone, into one final structure, and is the coefficient over √(3kT/m), with the density-of-states mass. It leaves out capture through excited or hydrogen-like states, other vibrations, Auger capture and light, so a real one can be far larger. The carrier is taken to be in its band, though many oxides trap holes by themselves. A host's atom between the sites, with an empty site beside it, has sometimes just swung aside by about 1 Å, with its bonds whole. A small v is a vacancy.", "notes_with_values_in_HSE06_unless_they_name_another_method": ["In this host HSE06 traps a hole with no defect, about 0.12 eV from its band's edge. So a defect binds one only by as much as its level is deeper than that.", "Some of these results are doubtful; see the notes after them."], "band_gap_eV": {"HSE06": 2.6, "DD-r²SCAN": 3.52, "HISS": 3.55, "r²SCAN": 1.67}, "level_above_valence_band_eV": {"HSE06": 0.91, "DD-r²SCAN": 1.29, "HISS": 1.19, "r²SCAN": 0.45}, "distance_between_the_minima_u½Å": {"HSE06": 4.82, "DD-r²SCAN": 5.1, "HISS": 5.48, "r²SCAN": 1.92}, "longest_move_of_an_atom_Å": {"HSE06": 0.7, "DD-r²SCAN": 0.73, "HISS": 0.78, "r²SCAN": 0.26}, "part_of_each_relaxation_energy_from_ions_beyond_the_cell_eV": 0.22, "states": [{"charge": 0, "net_spin_μB": 2, "structure_in_HSE06": "One O lies between the sites, with 1 Zn at 1.94 Å, 2 O at 2.09 to 2.22 Å, 2 In at 2.37 to 2.71 Å and 1 F at 2.50 Å. One Zn lies 0.39 Å from a 6-fold site of In, with 5 O at 1.94 to 2.38 Å. One F lies between the sites, with 2 In at 2.09 to 2.10 Å and 2 O at 2.50 to 2.67 Å. A 4-fold site of O is empty, 1.42 Å from the O, 2.45 Å from the Zn and 1.12 Å from the F.", "relaxation_is_a_rough_one_from_an_extended_curve_in": "r²SCAN", "relaxation_energy_eV": {"HSE06": 0.79, "DD-r²SCAN": 0.86, "HISS": 0.98, "r²SCAN": 0.42}, "phonon_energy_meV": {"HSE06": 23, "DD-r²SCAN": 24, "HISS": 24, "r²SCAN": 23}, "Huang_Rhys_factor": {"HSE06": 28.0, "DD-r²SCAN": 30.0, "HISS": 34.0, "r²SCAN": 12.0}}, {"charge": -1, "net_spin_μB": 1, "structure_in_HSE06": "One Zn lies on a 6-fold site of In, with 6 O at 2.01 to 2.29 Å. One F lies between the sites, with 3 In at 2.12 to 2.57 Å and 4 O at 2.33 to 2.72 Å. Those two atoms are 3.86 Å apart. Of the host's other atoms, these have drawn apart: In–O from 2.21 to 3.12 Å.", "relaxation_energy_eV": {"HSE06": 1.8, "DD-r²SCAN": 1.94, "HISS": 2.06, "r²SCAN": 0.53}, "phonon_energy_meV": {"HSE06": 27, "DD-r²SCAN": 27, "HISS": 26, "r²SCAN": 26}, "Huang_Rhys_factor": {"HSE06": 63.0, "DD-r²SCAN": 68.0, "HISS": 73.0, "r²SCAN": 15.0}}], "electron_capture": {"reaction": "Zn_In–F_i(0) + e⁻ → Zn_In–F_i(-1)", "centre": "neutral", "energy_released_eV": {"HSE06": 1.69, "DD-r²SCAN": 2.23, "HISS": 2.35, "r²SCAN": 1.22}, "barrier_on_the_curves_eV": {"HSE06": 0.0, "DD-r²SCAN": 0.01, "HISS": 0.01}, "Marcus's_barrier_eV": {"r²SCAN": 0.29}, "emitted_light_eV": {"DD-r²SCAN": 0.28, "HISS": 0.29, "r²SCAN": 0.69}, "its_width_at_0_K_eV": {"r²SCAN": 0.37}, "absorbed_light_that_frees_the_carrier_eV": {"HSE06": 2.48, "DD-r²SCAN": 3.09, "HISS": 3.33}, "doubts_on_the_cross_section": "The coupling is that of one of several orbitals of nearly the same energy, so the carrier's own may differ.", "direct_multiphonon_cross_section_at_300_K_cm²": {"HSE06": 4.9e-15, "DD-r²SCAN": 4.5e-15, "HISS": 5e-15}, "its_range_among_the_hybrids_in_decades": 0.0, "in_HSE06": {"coupling_eV_per_u½Å": 0.015, "coupling_taken_at": "Zn_In–F_i(-1)", "Sommerfeld_factor_at_300_K": 1.0, "coefficient_at_300_K_cm³_per_s": 1.2e-07, "cross_section_cm²": {"150 K": 8.6e-15, "450 K": 3.4e-15}, "its_activation_energy_near_300_K_eV": -0.02}}, "hole_capture": {"reaction": "Zn_In–F_i(-1) + h⁺ → Zn_In–F_i(0)", "centre": "attractive", "energy_released_eV": {"HSE06": 0.91, "DD-r²SCAN": 1.29, "HISS": 1.19, "r²SCAN": 0.45}, "barrier_rests_on_an_extended_curve_in": "HSE06, DD-r²SCAN, HISS and r²SCAN", "barrier_on_the_curves_eV": {"HSE06": 0.01, "DD-r²SCAN": 0.0, "HISS": 0.01, "r²SCAN": 0.0}, "Marcus's_barrier_eV": {"r²SCAN": 0.0}, "emitted_light_eV": {"HSE06": 0.12, "DD-r²SCAN": 0.43, "HISS": 0.21}, "absorbed_light_that_frees_the_carrier_eV": {"DD-r²SCAN": 3.24, "HISS": 3.25, "r²SCAN": 0.97}, "doubts_on_the_cross_section": "A value over 8.5e-15 cm² passes what s-wave scattering allows at 300 K, so it only shows that the capture is very fast.", "direct_multiphonon_cross_section_at_300_K_cm²": {"HSE06": 3.5e-12, "DD-r²SCAN": 3.4e-12, "HISS": 2.5e-12}, "its_range_among_the_hybrids_in_decades": 0.1, "in_HSE06": {"coupling_eV_per_u½Å": 0.026, "coupling_taken_at": "Zn_In–F_i(0)", "Sommerfeld_factor_at_300_K": 33.0, "coefficient_at_300_K_cm³_per_s": 1.8e-05, "cross_section_cm²": {"150 K": 6.9e-12, "450 K": 2.3e-12}, "its_activation_energy_near_300_K_eV": -0.03}}, "agreement_between_methods": {"the_level_lies": {"in the gap's lower half": "HSE06, DD-r²SCAN, HISS and r²SCAN"}, "the_lower_barrier_on_the_curves_is": {"neither, within 0.05 eV or both too high": "HSE06, DD-r²SCAN and HISS", "the hole's": "r²SCAN"}, "the_electron's_capture_is": {"not inverted": "HSE06", "inverted": "DD-r²SCAN, HISS and r²SCAN"}, "the_hole's_capture_is": {"inverted": "HSE06, DD-r²SCAN, HISS and r²SCAN"}, "range_of_λ_among_the_hybrids_as_percent_of_its_mean": 16}, "atoms_in_HSE06": {"bonds_and_near_distances_that_change_most_Å_from_0_to_-1": ["O1–O4 2.09 → 2.63", "In2–O1 2.707 → 2.203", "O1–O6 2.22 → 2.65", "O4–Zn1 2.707 → 2.285", "O6–Zn1 2.383 → 2.219", "O3–Zn1 1.989 → 2.137", "O5–Zn1 2.117 → 2.218", "In3–O1 2.369 → 2.269"], "columns": "atom | place at x = 0, in Å from the defect's middle | move to x = 1, in Å | moments at x = 0 and 1, in μB | Bader charges likewise", "nearest_atoms": ["O1 | -0.71 -0.52 0.54 | 0.64 0.01 -0.27 | 1.12 0.82 | -0.58 -0.77", "Zn1 | -1.07 1.39 0.60 | -0.08 -0.24 0.04 | 0.01 0.01 | 1.36 1.39", "F1 | 1.39 -0.53 -0.81 | 0.52 -0.06 -0.15 | 0.02 0.05 | -0.80 -0.79", "O2 | -2.46 2.33 1.61 | 0.01 0.01 -0.01 | 0.00 0.00 | -1.31 -1.31", "O3 | -0.02 2.38 -0.76 | -0.02 -0.06 0.01 | 0.00 0.00 | -1.31 -1.31", "In1 | 1.25 1.15 -2.05 | 0.00 -0.02 0.02 | 0.00 0.00 | 2.01 2.00", "O4 | -2.15 -0.62 2.06 | 0.10 0.17 -0.06 | 0.44 0.07 | -1.04 -1.28", "In2 | 1.56 -1.98 0.69 | -0.01 0.03 -0.02 | 0.01 0.01 | 2.02 2.03", "O5 | 0.32 2.05 2.06 | -0.01 -0.02 0.00 | 0.00 0.00 | -1.31 -1.31", "O6 | -2.39 0.00 -0.82 | -0.04 0.04 0.01 | 0.27 0.00 | -1.16 -1.30", "In3 | -1.06 -1.55 -1.56 | -0.01 0.05 0.05 | 0.01 0.01 | 1.98 1.97", "O7 | -0.08 -0.37 -3.04 | 0.02 0.00 0.04 | 0.00 0.00 | -1.31 -1.31", "O8 | -0.03 -2.70 2.02 | -0.04 -0.02 0.00 | 0.02 0.01 | -1.29 -1.31", "O9 | 2.60 -0.37 1.63 | 0.04 0.01 0.02 | 0.00 0.00 | -1.31 -1.31", "O10 | -5.13 -0.41 -0.73 | -0.04 -0.02 0.02 | 0.02 0.00 | -1.30 -1.32"]}, "curves_in_HSE06": {"columns": "x | Q in u½Å | the cell's energy in eV above its own minimum, of Zn_In–F_i(0) | of Zn_In–F_i(-1). Brackets mark a point that the curve leaves out, as one charge's electrons are changing their state there or before it, and a dash one that wasn't obtained.", "points": ["-1.03 | -4.97 | (1.693) | –", "-0.79 | -3.82 | 1.426 | –", "-0.56 | -2.71 | 0.641 | –", "-0.34 | -1.62 | 0.202 | (2.616)", "0.00 | 0.00 | 0.000 | 1.580", "0.17 | 0.80 | 0.037 | 1.121", "0.33 | 1.61 | 0.131 | 0.738", "0.50 | 2.41 | 0.261 | 0.430", "0.67 | 3.22 | 0.393 | 0.199", "0.83 | 4.02 | 0.486 | 0.052", "1.00 | 4.82 | 0.568 | 0.000", "1.28 | 6.15 | (0.814) | 0.162", "1.52 | 7.35 | – | 0.625", "1.77 | 8.52 | – | 1.425", "2.01 | 9.68 | – | 2.635"]}, "host_crystal": {"primitive_cell_Å": ["5.0785 5.0785 5.0785", "5.0785 -5.0785 -5.0785", "-5.0785 5.0785 -5.0785"], "supercell_matrix": [[-1, 1, 0], [-1, -1, -2], [-1, -2, -1]], "nearest_image_Å": 14.4, "means_over_directions_in_r²SCAN": {"optical_permittivity": 4.31, "static_permittivity": 10.5, "mean_longitudinal_optical_phonon_meV": 70}, "masses_of_one_band_and_valley_in_HSE06": {"electron": {"density_of_states": 0.22, "harmonic_mean": 0.22}, "hole": {"density_of_states": 5.0, "harmonic_mean": 4.4}}}, "notes_on_the_results": {"notes_with_values_in_HSE06_unless_they_name_another_method": ["The search for starts, in HSE06 or r²SCAN, met a state well under its own lowest Zn_In–F_i(0), at this charge or another, in which the host had rearranged further or another defect had formed. That state wasn't taken as a start.", "In HSE06, DD-r²SCAN and HISS an atom moves by over 0.6 Å, so one straight vibration describes the change only roughly.", "In DD-r²SCAN and HISS the carrier changes its orbital on the defect between the minima. The curves keep to one orbital, so barriers beyond that change are less sure.", "In DD-r²SCAN and HISS a second electron changes its orbital between the two states, so a real capture probably passes through an excited state.", "In r²SCAN an atom ended over 0.25 Å from its start, so the values are for another structure than HSE06's."]}, "run_times": ["HSE06 relaxation and search for lower electronic states in our DFT code, 3 runs (161 atoms): 32 to 47 s each on one H100.", "HSE06 in our DFT code: both charges' relaxations, the points of both curves, and the searches for lower electronic states (161 atoms): 306 s on one H100.", "HSE06 relaxation of the perfect supercell, and band edges in the primitive cell, in our DFT code (160 atoms): 18 s on one H200.", "HSE06 electron–phonon couplings with the band edges in our DFT code (161 atoms): 283 s on one H100.", "DD-r²SCAN in our DFT code: both charges' relaxations, the points of both curves, and the searches for lower electronic states (161 atoms): 575 s on one H100.", "DD-r²SCAN relaxation of the perfect supercell, and band edges in the primitive cell, in our DFT code (160 atoms): 16 s on one H100.", "HISS in our DFT code: both charges' relaxations, the points of both curves, and the searches for lower electronic states (161 atoms): 611 s on one H100.", "HISS relaxation of the perfect supercell, and band edges in the primitive cell, in our DFT code (160 atoms): 38 s on one H200.", "r²SCAN in our DFT code: both charges' relaxations, the points of both curves, and the searches for lower electronic states (161 atoms): 1,533 s on 32 vCPUs (Intel Xeon 6975P-C).", "r²SCAN relaxation of the perfect supercell, and band edges in the primitive cell, in our DFT code (160 atoms): 84 s on 32 vCPUs (Intel Xeon)."]}